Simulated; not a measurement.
{"material": "amorphous Zn₅₇Si₃₀Ge₁₃ oxide", "nominal_atomic_percent": {"Ge": 5.35, "O": 58.85, "Si": 12.35, "Zn": 23.46}, "how_its_cells_were_made": "The learned potential PET-MAD-S 1.6 cooled 6 melts of about 99 atoms (starting temperature 3300 to 4000 K) at 73 to 87 K/ps, with its pressure corrected to DFT's, to 45% of their starting temperature, and then to 300 K in a few ps. VASP, in r²SCAN+rVV10 without spin, then relaxed each glass's atoms and volume at 0 K. Springs kept the hot anions from pairing. So fast a quench leaves more disorder than a real glass has, and the composition may really crystallise or unmix.", "cells": 6, "density": {"method": "The volume that VASP's r²SCAN+rVV10 gave after the learned potential's quench.", "known_error": "It was 4% from the measured density (root mean square) in 45 oxide glasses and dense films.", "g_per_cm3": 4.23}, "thermal_conductivity": {"method": "Calculated by the harmonic theory of Allen and Feldman, in r²SCAN+rVV10 without spin, by our plane-wave PAW DFT code. That relaxed each cell's atoms again at its volume, to 0.003 eV/Å, and found its force constants by perturbation theory, at 500 eV and Γ. They were interpolated to 4×4×4 wavevectors, with the long-ranged forces of the Born charges. A mode's diffusivity sums its couplings to the others by the heat flux, and we gave that sum's delta function a Gaussian's standard deviation of 1.1 to 1.2 meV, which is four spacings of the lower half of the modes. The modes have Bose–Einstein statistics, and the structure is frozen at every temperature. Anharmonicity, the long free paths of sound waves, any electrons' heat and a film's interfaces are left out.", "known_error": "It usually reads low, and it failed its check on films. For about 55 bulk oxide glasses at room temperature, it gave a median 0.8 of the measured value, and 0.65 to 1.1 for eight in ten. About a quarter of those were measured as diffusivities, which we multiplied by our own heat capacities. For 19 oxide and nitride films the median was 0.8 too, but that range was 0.5 to 1.6, and it predicted the changes between one laboratory's films no better than assuming none. In–Zn and In–Ga–Zn oxides read 0.45 to 0.75, and no oxide of Hf or Zr could be checked. Other temperatures are nearly unchecked, and the cold values can be much lower still, as Si₃N₄'s was at 100 K.", "numerical_tests": "In tests on three to fourteen oxide cells each, other k-points, a higher cutoff or HSE06 moved the value at 300 K by under 2%. Twice the atoms moved Al₂O₃'s by 2%, and SiO₂'s by −1 ± 8%. VASP's force constants, with our own sum, agreed within 3% in two cells.", "at_300_k_w_per_m_k": 0.652, "its_standard_error_over_the_cells": 0.008, "by_cell_at_300_k_w_per_m_k": {"1": 0.651, "2": 0.652, "3": 0.63, "4": 0.628, "5": 0.674, "6": 0.674}, "thermal_diffusivity_at_300_k_mm2_per_s": 0.28, "by_temperature_w_per_m_k": {"100 K": 0.401, "150 K": 0.508, "200 K": 0.574, "250 K": 0.619, "300 K": 0.652, "400 K": 0.694, "500 K": 0.719, "600 K": 0.735}}, "minimum_thermal_conductivity": {"method": "Cahill and Pohl's formula, for comparison, with the speeds of sound from Voigt's averages of VASP's r²SCAN+rVV10 elastic constants. For those a learned potential proposed how the ions follow a strain.", "known_error": "For about 75 oxides and nitrides, the value at 300 K was a median 1.0 times the measured one, and 0.7 to 1.6 for eight in ten. Such cells' Young's moduli average about a fifth under the measured ones, so the speeds are probably a tenth low.", "longitudinal_and_transverse_speeds_km_per_s": [5.1, 2.71], "at_300_k_w_per_m_k": 0.96, "at_high_temperature_w_per_m_k": 1.1}, "thermodynamics": {"method": "Our harmonic sums over the same r²SCAN+rVV10 modes of our DFT code, at constant volume.", "known_error": "They weren't checked against measurements. They leave out anharmonicity, expansion, the glass transition and the configurational entropy.", "heat_capacity_j_per_g_k": {"100 K": 0.246, "150 K": 0.352, "200 K": 0.435, "250 K": 0.5, "300 K": 0.55, "400 K": 0.621, "500 K": 0.665, "600 K": 0.694}, "vibrational_entropy_at_300_k_j_per_k_and_mole_of_atoms": 19.6, "zero_point_energy_mev_per_atom": 78.0}, "vibrations": {"method": "Our sums over the same harmonic r²SCAN+rVV10 modes and Allen–Feldman diffusivities of our DFT code, with the cells pooled. A participation ratio is 1 where all atoms share a mode's energy equally.", "known_error": "They weren't checked against measurements. In four cells of various glasses, VASP's wavenumbers agreed within about 5 cm⁻¹ (root mean square). So small a cell describes the lowest band poorly, and overstates a localised mode's participation ratio.", "columns": ["per cent of the modes", "their mean diffusivity in mm²/s", "per cent of the conductivity at 300 K", "their mean participation ratio at Γ", "per cent of the infrared intensity at Γ, by the Born charges of every cell"], "by_wavenumber_per_cm": {"0 to 100": [10.7, 0.52, 27.6, 0.27, 0.8], "100 to 200": [19.3, 0.381, 35.5, 0.36, 4.1], "200 to 300": [14.6, 0.26, 17.1, 0.4, 6.9], "300 to 400": [10.9, 0.166, 7.3, 0.32, 6.9], "400 to 500": [10.5, 0.142, 5.1, 0.26, 10.5], "500 to 600": [9.6, 0.145, 4.1, 0.21, 10.7], "600 to 700": [5.1, 0.078, 1.0, 0.11, 6.9], "700 to 800": [3.7, 0.056, 0.4, 0.07, 6.6], "800 to 900": [4.7, 0.066, 0.5, 0.08, 12.1], "900 to 1000": [6.2, 0.134, 0.9, 0.11, 19.7], "1000 to 1100": [3.7, 0.157, 0.5, 0.08, 11.4], "1100 to 1200": [0.9, 0.066, 0.0, 0.03, 3.2], "1200 to 1300": [0.1, 0.039, 0.0, 0.02, 0.2]}}, "dielectric_response": {"method": "Perturbation theory in r²SCAN+rVV10 by our DFT code, on a shifted 2×2×2 mesh, with the ions' part from the harmonic modes at Γ. One soft mode can dominate that part in a cell, so these are medians over every cell.", "known_error": "These weren't themselves checked against measurements. In 356 oxide cells both constants were a median 2% above those of a method in VASP, whose static constant erred by about 25% against measured oxides. That one was 1.6 to 1.8 times too high for five of nine films with much La or Zr, and only 0.4 to 0.6 of the four highest measured constants, those of Nb₂O₅, SrTa₂O₆, LaLuO₃ and a bismuth borate.", "electronic_dielectric_constant": 3.09, "static_dielectric_constant": 8.83, "mean_born_charges_e": {"Ge": 3.26, "O": -1.8, "Si": 3.2, "Zn": 2.09}}, "run_times": ["r²SCAN+rVV10 relaxation, perturbation theory with a field and Allen–Feldman sums in our DFT code, 6 runs (97 to 102 atoms): 458 to 553 s each on 16 vCPUs (AMD EPYC)."]}